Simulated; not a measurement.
{"material": "amorphous Al₀.₉Si₀.₁O₁.₅₅ on monolayer WS₂", "family": "amorphous insulators on monolayer channels", "design": {"channel": "WS2", "host": "Al", "guest": "Si", "share": 0.1, "nitrogen": 0}, "what": "one periodic stack of amorphous Al₀.₉Si₀.₁O₁.₅₅ and monolayer WS₂, with two interfaces", "formula": "Al48W12H8O86S24Si5", "method": "A stack is periodic, with one perfect trigonal prismatic sheet of 12 formula units between the two faces of a film of the insulator. The film was melted and quenched alone by the learned potential PET-MAD, with every mass set to 25 u, and four hydrogens on each face, which extra anions balance (two H₂O in an oxide). Restraints kept it within 21 Å, the anions apart, and each hydrogen on an anion near its face. That potential, with D3's dispersion, laid the sheet on the film and set the stack's height. Then r²SCAN+rVV10 relaxed its atoms for up to about eight steps at Γ, and r²SCAN at one other k-point lined up the sheet and the film's middle by the potentials at their atoms. The insulator's edges are medians over 6 cells of the glass alone, which PET-MAD quenched and r²SCAN relaxed. They are from PBE0 with 1/ε∞ of exact exchange, in one snapshot of PET-MAD's zero-point and 300 K vibrations. The sheet is cut from the 2H crystal, as r²SCAN+rVV10 relaxes that. Its edges are the free sheet's in HSE06, each moved as spin–orbit coupling moves r²SCAN's. The code is our DFT code, but for the crystal, the spin–orbit shifts and the glass's ε∞, which are VASP's.", "check_against_measurements": {"summary": "This method failed its check, against 20 barriers for holes by photoemission on MoS₂ and WS₂ of one or more layers. A change of insulator was 1.31 eV off (root mean square), where 0.5 was allowed and predicting no change gives 1.28. The values were 1.0 eV off, and the worst, one each of TiO₂ and ZnO, 2.5 eV. Three changes of channel on silica were 0.95 eV off, against 0.57. Six conduction edges by internal photoemission were from 0.4 eV too low to 1.4 eV too high. These figures are from before hydrogen was tethered to the anions in the melt. The channel's gap, which the barrier for electrons subtracts, is unchecked, as are the density, the permittivity and the bonds.", "properties": {}}, "caveats": ["The barriers rest on the dipoles of the film's faces, which the potential and the assumed amount of hydrogen set, and the standard errors leave that out. The potential feels no long-range field, and nothing keeps a film unpolarised. So a stack's barriers are for the film's middle, between faces whose own can differ by 2 eV. An insulator that is grown on a sheet may meet it quite differently, and its screening of the sheet's gap isn't included.", "A stack has a gap if r²SCAN gives it over 0.3 eV at its one k-point. The others are averaged in, and the mean is unsound if they are the majority.", "By our own rule, a cell is partly crystallised if its cations' strongest Bragg peak is over half a perfect crystal's. Glassy ones have 0.15 to 0.4 of it, and some lie between.", "The hybrid's gaps of these glasses can miss those of real films by about 2 eV either way. Silica's is 9.9 eV against a measured 8.9 (Afanas'ev and Stesmans, 2000).", "The quick quench leaves defects in some films, such as molecules of water, or silicon with under four anions."], "against_photoemission": "This very pair wasn't compared. In the check's Al₂O₃ on monolayer WS₂, the barrier for holes is 0.32 eV above one group's measured value. This design may miss by another amount.", "this_stack": {"electron_barrier_ev": 2.732, "hole_barrier_ev": 2.679, "r2scan_gap_at_one_k_point_ev": 2.468}, "mean_of_all_stacks": {"electron_barrier_ev": 1.955, "hole_barrier_ev": 3.457, "percent_with_a_gap": 93.75}, "partly_crystallised": false, "strongest_bragg_peak_of_the_cations": 0.276, "closest_pair_across_without_hydrogen": {"atoms": "S–O", "angstrom": 3.11}, "hydrogens_on_no_anion": 0, "oxygens_with_two_or_more_hydrogens": 1, "silicons_with_under_four_anions": 0, "quench_ps": 14.4, "structure_from_learned_potential": {"lattice_angstrom": [[10.97, 0.0, 0.0], [-5.485, 9.5, 0.0], [0.0, 0.0, 25.56]], "sites_fractional": [["W", 0.1699, 0.6784, 0.0517], ["S", 0.8373, 0.3454, 0.9914], ["S", 0.8373, 0.346, 0.1136], ["W", 0.3372, 0.0125, 0.0519], ["S", 0.0032, 0.6788, 0.9909], ["S", 0.0047, 0.6792, 0.1132], ["W", 0.1699, 0.1782, 0.0526], ["S", 0.8357, 0.8449, 0.9916], ["S", 0.8373, 0.8459, 0.114], ["W", 0.3364, 0.5113, 0.053], ["S", 0.0037, 0.1789, 0.9914], ["S", 0.0038, 0.1796, 0.1138], ["W", 0.5031, 0.8443, 0.0523], ["S", 0.1708, 0.5114, 0.9912], ["S", 0.17, 0.5131, 0.1132], ["W", 0.5036, 0.3455, 0.0524], ["S", 0.1699, 0.012, 0.9911], ["S", 0.1711, 0.0117, 0.1134], ["W", 0.6701, 0.6785, 0.0532], ["S", 0.3365, 0.3454, 0.9917], ["S", 0.3368, 0.345, 0.1138], ["W", 0.8377, 0.0121, 0.0526], ["S", 0.5027, 0.6764, 0.9925], ["S", 0.5025, 0.6789, 0.1142], ["W", 0.6703, 0.1798, 0.0524], ["S", 0.3377, 0.8453, 0.9907], ["S", 0.336, 0.8453, 0.1122], ["W", 0.8369, 0.5124, 0.0524], ["S", 0.5042, 0.179, 0.9909], ["S", 0.5031, 0.1789, 0.113], ["W", 0.0032, 0.8453, 0.0524], ["S", 0.6701, 0.5126, 0.9915], ["S", 0.6702, 0.5116, 0.1138], ["W", 0.0038, 0.3455, 0.0525], ["S", 0.6703, 0.0121, 0.9919], ["S", 0.6699, 0.0126, 0.113], ["Al", 0.2259, 0.8355, 0.7033], ["O", 0.4877, 0.8676, 0.3032], ["O", 0.2792, 0.8299, 0.3853], ["O", 0.2315, 0.4107, 0.53], ["O", 0.7305, 0.8526, 0.337], ["Al", 0.6107, 0.8777, 0.7724], ["Al", 0.2969, 0.2995, 0.6885], ["Si", 0.3602, 0.2071, 0.5814], ["Al", 0.7217, 0.5758, 0.7677], ["Al", 0.0533, 0.3317, 0.683], ["Al", 0.7926, 0.9421, 0.4885], ["O", 0.0353, 0.6359, 0.2558], ["O", 0.4091, 0.0996, 0.5993], ["Al", 0.1972, 0.9606, 0.8149], ["O", 0.0968, 0.4348, 0.2346], ["O", 0.5635, 0.3233, 0.3464], ["O", 0.722, 0.152, 0.7733], ["Al", 0.5445, 0.0976, 0.8135], ["O", 0.705, 0.5471, 0.5127], ["O", 0.007, 0.7673, 0.3546], ["Al", 0.7262, 0.3428, 0.6187], ["O", 0.5729, 0.9073, 0.6], ["O", 0.6669, 0.1118, 0.8675], ["O", 0.7613, 0.946, 0.8148], ["O", 0.783, 0.7493, 0.4134], ["Al", 0.0861, 0.7184, 0.5155], ["O", 0.2, 0.1561, 0.557], ["O", 0.906, 0.9488, 0.7301], ["Si", 0.6541, 0.5014, 0.35], ["O", 0.8798, 0.369, 0.3703], ["O", 0.4187, 0.7084, 0.6755], ["O", 0.5527, 0.7007, 0.761], ["O", 0.3939, 0.3024, 0.6322], ["O", 0.1636, 0.917, 0.7463], ["O", 0.2154, 0.1892, 0.4581], ["O", 0.126, 0.9975, 0.6529], ["Al", 0.1206, 0.1761, 0.3997], ["O", 0.3828, 0.4836, 0.7126], ["O", 0.1432, 0.5072, 0.6563], ["O", 0.2341, 0.7181, 0.4825], ["Al", 0.0181, 0.3871, 0.4124], ["O", 0.6395, 0.2661, 0.4597], ["O", 0.0588, 0.988, 0.8249], ["Al", 0.3137, 0.7458, 0.805], ["Al", 0.3539, 0.7498, 0.3466], ["O", 0.45, 0.0082, 0.2115], ["Al", 0.8365, 0.1902, 0.3511], ["O", 0.1455, 0.1886, 0.7326], ["O", 0.964, 0.6618, 0.4685], ["Si", 0.1583, 0.5951, 0.2568], ["Al", 0.0622, 0.5783, 0.6216], ["O", 0.2045, 0.8043, 0.8401], ["O", 0.5911, 0.2644, 0.7864], ["Al", 0.3316, 0.348, 0.4927], ["Al", 0.7012, 0.3108, 0.3967], ["Al", 0.8927, 0.8518, 0.3545], ["Al", 0.7114, 0.6269, 0.5765], ["O", 0.6668, 0.4671, 0.6136], ["O", 0.8761, 0.7115, 0.6141], ["Al", 0.6321, 0.3574, 0.5131], ["O", 0.7653, 0.0937, 0.4963], ["O", 0.3391, 0.6091, 0.8231], ["O", 0.2984, 0.0613, 0.3446], ["O", 0.3885, 0.2165, 0.7212], ["Al", 0.4422, 0.8576, 0.2343], ["Si", 0.3054, 0.8633, 0.4479], ["O", 0.6157, 0.8685, 0.2258], ["Al", 0.1332, 0.2841, 0.7883], ["Al", 0.5036, 0.8895, 0.6625], ["Al", 0.7167, 0.2908, 0.7376], ["O", 0.6967, 0.6277, 0.7033], ["O", 0.6773, 0.1311, 0.3868], ["Al", 0.7945, 0.5684, 0.6665], ["Al", 0.8137, 0.1286, 0.8247], ["Al", 0.6747, 0.9335, 0.2917], ["O", 0.4008, 0.9638, 0.6849], ["O", 0.9211, 0.8388, 0.2776], ["O", 0.9644, 0.2564, 0.5731], ["O", 0.8888, 0.4763, 0.6419], ["Al", 0.0531, 0.8523, 0.6135], ["Al", 0.4268, 0.5277, 0.7913], ["O", 0.2816, 0.3156, 0.3655], ["O", 0.1243, 0.7518, 0.6463], ["O", 0.3078, 0.3394, 0.8081], ["Al", 0.8019, 0.6265, 0.4523], ["O", 0.762, 0.5688, 0.3032], ["O", 0.2013, 0.9353, 0.4511], ["Al", 0.6248, 0.7523, 0.3922], ["O", 0.7927, 0.4795, 0.7321], ["O", 0.2174, 0.6061, 0.3162], ["Al", 0.3802, 0.2345, 0.3503], ["Al", 0.8581, 0.2603, 0.5254], ["O", 0.9772, 0.3895, 0.479], ["O", 0.7987, 0.1096, 0.2922], ["Al", 0.9408, 0.6859, 0.2931], ["Al", 0.1284, 0.0185, 0.4988], ["O", 0.5473, 0.5595, 0.3582], ["O", 0.3717, 0.0965, 0.8242], ["Al", 0.8896, 0.8922, 0.7989], ["O", 0.2915, 0.7028, 0.2212], ["O", 0.7212, 0.8098, 0.5388], ["Al", 0.1614, 0.5159, 0.4988], ["O", 0.199, 0.4805, 0.4272], ["O", 0.5486, 0.8065, 0.8913], ["Al", 0.5459, 0.6461, 0.6899], ["Al", 0.3669, 0.5005, 0.3968], ["O", 0.1077, 0.8742, 0.5467], ["O", 0.134, 0.4142, 0.7444], ["O", 0.6338, 0.2347, 0.6729], ["Al", 0.2649, 0.5735, 0.7089], ["O", 0.6481, 0.9353, 0.7062], ["Si", 0.6816, 0.8497, 0.596], ["O", 0.4438, 0.4788, 0.4525], ["Al", 0.8287, 0.0251, 0.6871], ["O", 0.4753, 0.9103, 0.7973], ["Al", 0.4438, 0.1444, 0.6685], ["O", 0.1613, 0.2893, 0.6441], ["O", 0.4503, 0.3029, 0.5298], ["O", 0.965, 0.9914, 0.4846], ["Al", 0.4344, 0.2771, 0.7898], ["O", 0.4593, 0.9676, 0.4658], ["O", 0.2363, 0.7061, 0.7418], ["O", 0.8838, 0.203, 0.6892], ["O", 0.6088, 0.6835, 0.6185], ["O", 0.9877, 0.2193, 0.3891], ["O", 0.4383, 0.6895, 0.3882], ["O", 0.8256, 0.954, 0.6258], ["O", 0.0472, 0.005, 0.3759], ["O", 0.5551, 0.472, 0.7958], ["O", 0.732, 0.3022, 0.5537], ["O", 0.8337, 0.7169, 0.8047], ["O", 0.665, 0.894, 0.4373], ["O", 0.9898, 0.2258, 0.8284], ["Al", 0.1627, 0.9196, 0.3776], ["O", 0.0897, 0.5842, 0.5544], ["O", 0.7344, 0.4936, 0.4032], ["Al", 0.1259, 0.2723, 0.5775], ["Al", 0.6314, 0.0395, 0.4474], ["Al", 0.0863, 0.0126, 0.717], ["H", 0.6718, 0.9064, 0.1946], ["H", 0.0019, 0.9204, 0.2633], ["H", 0.5305, 0.0977, 0.2196], ["H", 0.9969, 0.372, 0.2367], ["H", 0.6311, 0.0387, 0.894], ["H", 0.4733, 0.721, 0.8753], ["H", 0.1129, 0.7305, 0.8513], ["H", 0.6347, 0.814, 0.8783]]}, "structure_after_r2scan": {"lattice_angstrom": [[10.97, 0.0, 0.0], [-5.485, 9.5, 0.0], [0.0, 0.0, 25.56]], "sites_fractional": [["W", 0.2346, 0.6998, 0.0508], ["S", 0.9014, 0.3667, 0.9893], ["S", 0.9005, 0.3661, 0.1121], ["W", 0.4009, 0.0336, 0.0508], ["S", 0.0678, 0.6997, 0.9894], ["S", 0.0681, 0.6997, 0.1123], ["W", 0.234, 0.1994, 0.0506], ["S", 0.9014, 0.8661, 0.9892], ["S", 0.9015, 0.8665, 0.1122], ["W", 0.4008, 0.5328, 0.0504], ["S", 0.0679, 0.1997, 0.9892], ["S", 0.0676, 0.1995, 0.1122], ["W", 0.5673, 0.8659, 0.0504], ["S", 0.2335, 0.5324, 0.9893], ["S", 0.2351, 0.5334, 0.112], ["W", 0.5681, 0.3671, 0.0506], ["S", 0.234, 0.0328, 0.989], ["S", 0.2344, 0.0331, 0.1123], ["W", 0.7349, 0.6997, 0.0508], ["S", 0.4008, 0.366, 0.9892], ["S", 0.4009, 0.3664, 0.1119], ["W", 0.9019, 0.0329, 0.0505], ["S", 0.5688, 0.6994, 0.9894], ["S", 0.5673, 0.6991, 0.112], ["W", 0.7342, 0.2003, 0.0505], ["S", 0.4011, 0.8676, 0.9895], ["S", 0.4015, 0.867, 0.1116], ["W", 0.9011, 0.5332, 0.0508], ["S", 0.5672, 0.2003, 0.9892], ["S", 0.5676, 0.2002, 0.112], ["W", 0.0679, 0.8664, 0.0508], ["S", 0.7348, 0.5335, 0.9892], ["S", 0.7346, 0.5331, 0.1123], ["W", 0.0677, 0.3661, 0.0508], ["S", 0.7347, 0.0325, 0.9892], ["S", 0.7348, 0.0334, 0.1114], ["Al", 0.2082, 0.8271, 0.7069], ["O", 0.4741, 0.8725, 0.304], ["O", 0.2659, 0.8286, 0.3856], ["O", 0.2154, 0.4062, 0.5308], ["O", 0.7145, 0.8505, 0.3371], ["Al", 0.6065, 0.8591, 0.7747], ["Al", 0.2694, 0.2954, 0.6852], ["Si", 0.3447, 0.2222, 0.5855], ["Al", 0.7189, 0.5566, 0.7648], ["Al", 0.0326, 0.337, 0.6887], ["Al", 0.7758, 0.9349, 0.49], ["O", 0.0193, 0.6431, 0.2512], ["O", 0.4003, 0.1294, 0.6116], ["Al", 0.1902, 0.9577, 0.8167], ["O", 0.0928, 0.4534, 0.2271], ["O", 0.5542, 0.322, 0.3443], ["O", 0.7268, 0.1597, 0.7832], ["Al", 0.54, 0.0877, 0.8078], ["O", 0.6836, 0.5407, 0.5124], ["O", 0.9949, 0.7669, 0.3542], ["Al", 0.7138, 0.3298, 0.6127], ["O", 0.5471, 0.8896, 0.6051], ["O", 0.6458, 0.1011, 0.8692], ["O", 0.7483, 0.9311, 0.8209], ["O", 0.7688, 0.744, 0.4123], ["Al", 0.0729, 0.7128, 0.5179], ["O", 0.1813, 0.1493, 0.5587], ["O", 0.8904, 0.9466, 0.7343], ["Si", 0.6445, 0.5008, 0.3502], ["O", 0.865, 0.3647, 0.3707], ["O", 0.4121, 0.7005, 0.6877], ["O", 0.5663, 0.6858, 0.7642], ["O", 0.3503, 0.3434, 0.6211], ["O", 0.1548, 0.9213, 0.7474], ["O", 0.1961, 0.1851, 0.4596], ["O", 0.0923, 0.9858, 0.6531], ["Al", 0.1093, 0.1748, 0.3999], ["O", 0.3715, 0.4701, 0.7149], ["O", 0.1377, 0.5135, 0.6662], ["O", 0.2164, 0.7127, 0.4816], ["Al", 0.007, 0.3882, 0.4118], ["O", 0.6047, 0.2592, 0.4557], ["O", 0.0452, 0.9724, 0.8299], ["Al", 0.3143, 0.7438, 0.8122], ["Al", 0.3387, 0.7486, 0.3458], ["O", 0.4291, 0.0294, 0.2176], ["Al", 0.8249, 0.1871, 0.3521], ["O", 0.1325, 0.1804, 0.7365], ["O", 0.9462, 0.6572, 0.4727], ["Si", 0.1476, 0.6097, 0.2523], ["Al", 0.0581, 0.5737, 0.6243], ["O", 0.1968, 0.8036, 0.8423], ["O", 0.5446, 0.1967, 0.754], ["Al", 0.3152, 0.3443, 0.4933], ["Al", 0.6855, 0.3057, 0.396], ["Al", 0.8783, 0.8505, 0.355], ["Al", 0.6922, 0.6142, 0.5776], ["O", 0.6493, 0.4504, 0.6129], ["O", 0.8593, 0.6971, 0.6124], ["Al", 0.6092, 0.3504, 0.5106], ["O", 0.7525, 0.0899, 0.4946], ["O", 0.3208, 0.5881, 0.7989], ["O", 0.2857, 0.0593, 0.3446], ["O", 0.3649, 0.216, 0.7107], ["Al", 0.4297, 0.8788, 0.2355], ["Si", 0.2898, 0.8602, 0.4484], ["O", 0.6007, 0.8883, 0.2244], ["Al", 0.124, 0.273, 0.7929], ["Al", 0.4889, 0.876, 0.6691], ["Al", 0.7277, 0.263, 0.7279], ["O", 0.6856, 0.6053, 0.7015], ["O", 0.6647, 0.1258, 0.3875], ["Al", 0.7841, 0.5498, 0.6642], ["Al", 0.8062, 0.1166, 0.833], ["Al", 0.6599, 0.9341, 0.292], ["O", 0.3835, 0.9491, 0.6867], ["O", 0.9073, 0.842, 0.2782], ["O", 0.9506, 0.2555, 0.5721], ["O", 0.8786, 0.4632, 0.6365], ["Al", 0.034, 0.842, 0.6145], ["Al", 0.4273, 0.507, 0.7863], ["O", 0.2704, 0.3118, 0.3657], ["O", 0.1043, 0.7438, 0.6501], ["O", 0.3039, 0.3284, 0.8086], ["Al", 0.787, 0.6234, 0.4531], ["O", 0.7504, 0.5716, 0.3031], ["O", 0.1874, 0.9338, 0.4516], ["Al", 0.6092, 0.7461, 0.3916], ["O", 0.7842, 0.4539, 0.7292], ["O", 0.2008, 0.6138, 0.3122], ["Al", 0.3709, 0.2324, 0.3503], ["Al", 0.8471, 0.2573, 0.5231], ["O", 0.9653, 0.3896, 0.4784], ["O", 0.7872, 0.1084, 0.2929], ["Al", 0.9284, 0.6897, 0.2921], ["Al", 0.1135, 0.0149, 0.5014], ["O", 0.535, 0.5554, 0.3593], ["O", 0.3697, 0.0949, 0.8223], ["Al", 0.8775, 0.8765, 0.8025], ["O", 0.2808, 0.7255, 0.219], ["O", 0.7015, 0.8069, 0.5412], ["Al", 0.1494, 0.5126, 0.4996], ["O", 0.1873, 0.4786, 0.4269], ["O", 0.402, 0.7341, 0.8796], ["Al", 0.5349, 0.6292, 0.6915], ["Al", 0.3531, 0.4963, 0.397], ["O", 0.0986, 0.8699, 0.5488], ["O", 0.1104, 0.3977, 0.7504], ["O", 0.636, 0.2124, 0.6642], ["Al", 0.2541, 0.5704, 0.7261], ["O", 0.6391, 0.9378, 0.7117], ["Si", 0.6634, 0.8424, 0.5991], ["O", 0.4282, 0.4748, 0.4531], ["Al", 0.8171, 0.0269, 0.6909], ["O", 0.4766, 0.9014, 0.7975], ["Al", 0.452, 0.1364, 0.6793], ["O", 0.1114, 0.2652, 0.6496], ["O", 0.4309, 0.2954, 0.53], ["O", 0.9458, 0.9759, 0.4868], ["Al", 0.4202, 0.2552, 0.7804], ["O", 0.4445, 0.9607, 0.4669], ["O", 0.2191, 0.7089, 0.7495], ["O", 0.8582, 0.2083, 0.6965], ["O", 0.5959, 0.6758, 0.6211], ["O", 0.9772, 0.2193, 0.3898], ["O", 0.4228, 0.6839, 0.3855], ["O", 0.8047, 0.9528, 0.6294], ["O", 0.0333, 0.0033, 0.3764], ["O", 0.5516, 0.4395, 0.7909], ["O", 0.7164, 0.2969, 0.5471], ["O", 0.8291, 0.7015, 0.8011], ["O", 0.647, 0.8833, 0.4386], ["O", 0.9845, 0.2117, 0.8363], ["Al", 0.1491, 0.9186, 0.3782], ["O", 0.0876, 0.5837, 0.5569], ["O", 0.7251, 0.4919, 0.403], ["Al", 0.1128, 0.2705, 0.5808], ["Al", 0.615, 0.0294, 0.4469], ["Al", 0.0699, 0.0077, 0.7177], ["H", 0.6599, 0.9348, 0.1946], ["H", 0.9856, 0.9266, 0.2644], ["H", 0.491, 0.1152, 0.2355], ["H", 0.9956, 0.4018, 0.2173], ["H", 0.6126, 0.0825, 0.9048], ["H", 0.3938, 0.6416, 0.8792], ["H", 0.1023, 0.7285, 0.85], ["H", 0.5037, 0.7994, 0.8811]]}, "definitions": "The barrier for holes is the channel's valence edge less the insulator's, and that for electrons is the insulator's conduction edge less the channel's. By our own rule, the glass's valence edge passes over one filled level for every 20 anions, which in oxides usually puts it 0.2 to 0.7 eV under the highest, and with nitrogen can put it further. Its conduction edge passes over up to as many empty levels that are spread over fewer than ten atoms.", "run_times": ["r²SCAN and HSE06 on the channel in our DFT code, 2 runs (3 to 12 atoms): 22 to 28 s each on 16 vCPUs (AMD EPYC, Intel Xeon).", "melt, quench and vibrations of the glass with PET-MAD, 6 runs (125 atoms): 2,697 to 4,099 s each on 4 vCPUs (AMD EPYC).", "r²SCAN relaxation of the glass in our DFT code, 6 runs (125 atoms): 99 to 333 s each on 16 vCPUs (AMD EPYC, Intel Xeon).", "levels of the glass in our DFT code, once with HSE06 and twice with dielectric-dependent PBE0, 6 runs (125 atoms): 133 to 356 s each on 16 vCPUs (AMD EPYC, Intel Xeon).", "melt and quench of the film with PET-MAD, 16 runs (147 atoms): 881 to 2,013 s each on 4 vCPUs (Intel Xeon).", "relaxation of the sheet on the film with PET-MAD and D3, 16 runs (183 atoms): 630 to 2,398 s each on 4 vCPUs (AMD EPYC).", "r²SCAN+rVV10 relaxation of the stack in our DFT code, 16 runs (183 atoms): 53 to 1,229 s each on 16 vCPUs (AMD EPYC, Intel Xeon)."]}